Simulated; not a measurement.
{"property": "binding of a point defect to a dislocation", "host": "GaN", "host_structure": "wurtzite", "dislocation": "threading screw (c-type) dislocation", "burgers_vector": "[0001], 5.18 Å long", "line": "[0001]", "form": "a bonding that the learned potential proposed", "defect": "B in place of Ga", "series": ["Substitutes for Ga, and its vacancy, at the threading screw (c-type) dislocation in GaN, by defect", "B in place of Ga at the dislocations of GaN, by dislocation"], "definition": "The defect's energy in the perfect crystal less that at its best place found at the core, each over the same cell without it, so that a positive value means attraction. The defect is defined by the atoms added and removed, and may take any shape. The main value has the Fermi level at the middle of each method's own gap, and on each side the charge that HSE06 makes stable there, among those found. The cores' own bands keep their filling.", "cell": "A periodic cell of 672 atoms, 10.4 Å long along the line, has two straight dislocations of opposite sign. Each lies 18 Å from the nearest other, and the cell was strained to cancel its mean stress, except along the line. One dislocation takes the defect.", "method": "Plane-wave PAW DFT in our DFT code, at 0 K, with no vibrations or spin–orbit coupling. Every run has a cutoff of 330 eV (the middle of its fade, and below the program's default for many elements) and Gaussian smearing of 0.01 eV. r²SCAN relaxed the structures, at its own lattice. The values in HSE06 and a dielectric-dependent r²SCAN hybrid (18.4% exact exchange, which is 1/ε∞ in r²SCAN) are single points on those. Each supercell's energy follows our DFT code's search for lower electronic states, magnetic ones included. The reference is a perfect supercell of 672 atoms with the same length along the line. Forces are under 0.02 eV/Å, at the k-point (¼, ¼, ¼). Charged cells have Kumagai and Oba's correction, with r²SCAN's static permittivity (a mean of 9.9), and the two cells are aligned by the potential at the atoms farthest from the cores. A charge counts only where our own test finds its carriers bound to the defect, and not spread through the cell or along a core. A carrier that only a hybrid's own relaxation would trap is missed.", "search": "At the core the learned potential PET-MAD made 62 relaxations, from unlike sites and from random leaps. At each charge of the main search another learned potential relaxed 42 starts. DFT relaxed 26 structures: the lowest of those and some sites picked for their strain or bonding, and at other charges its own lowest and some with a bond opened. The perfect crystal was searched likewise, with 5 in DFT.", "known_errors": "This kind of calculation missed its small check against measurements. In Si, r²SCAN binds neutral O 44% and neutral B 90% more strongly than measured, and neutral Au 53% more weakly, though measurements average over sites. A weaker check of sites, mostly against images of nitride alloys, passed with 9 of 10: in eight cases in GaN, AlN and diamond (four from one experiment) r²SCAN puts the solute on the observed side of the core, as its size alone would, and in GaN it picks the dislocation that gathers more Al, but not the one that gathers more Mg. Binding energies in other hosts, and the charge levels, are unchecked. In 15 repeats, a cell with 1.8 times the atoms changed r²SCAN's binding by 0.025 eV (3%) on average, and by up to 0.08 eV (20%) for a charged dopant in GaAs. In 5, a longer line changed it by 0.016 eV (1%) on average. In 29 random cases, two searches from different seeds, one twice as wide and neither with exchanges of atoms, gave main values within 0.05 eV in 25. For a vacancy and an interstitial in SiC they differed by 0.6 and 0.7 eV (19 and 66%). In 6 cases the energy at some charge differed by over 0.1 eV, so the other charges and the levels are less sure. On 67 bindings in 14 semiconductors, r²SCAN in VASP differed by 0.024 eV (2%) on average, and at most by 0.18 eV (43%), for Cu in InP. That leaves out five in which VASP ended in another spin state, and those in which it gave no value. In 58 tests of r²SCAN, PBEsol and RPBE on small cells, these settings gave forces within 0.5% of those at 600 eV with the default cores.", "doubts": ["Some of these results are doubtful; see the notes after them."], "charge": {"at_the_core": 2, "in_the_perfect_crystal": 0}, "binding_energy_eV": {"r²SCAN": 2.17, "HSE06": 2.58, "dielectric-dependent r²SCAN hybrid": 2.66}, "agreement": "All find attraction. They span 0.49 eV, or 20% of their mean size.", "by_charge": {"+2": {"r²SCAN at the core": "3 N at 1.42–1.60 Å, 0.0 μB", "r²SCAN in the perfect crystal": "leaves holes in a band"}, "+1": {"r²SCAN at the core": "3 N at 1.43–1.57 Å, 1.0 μB", "r²SCAN in the perfect crystal": "not calculated"}, "0": {"r²SCAN at the core": "3 N at 1.46–1.55 Å, 0.0 μB", "r²SCAN in the perfect crystal": "4 N at 1.66–1.68 Å, 0.0 μB", "binding_eV": {"r²SCAN": 2.02, "HSE06": 2.11}}, "−1": {"r²SCAN at the core": "3 N at 1.40–1.53 Å, 1.0 μB", "r²SCAN in the perfect crystal": "not calculated"}, "−2": {"r²SCAN at the core": "3 N at 1.38–1.54 Å, 0.0 μB", "r²SCAN in the perfect crystal": "leaves electrons in a band"}}, "charge_levels": {"about": "Transitions between the charges that count, in eV above the perfect crystal's valence edge, so with no shallow, hydrogen-like ones. HSE06 has only the charges that r²SCAN makes stable in or near its gap, at the core or in the crystal. The core's are given only within the window in which the clean core stays neutral, as judged by the clean array's bands and by opening a bond to trap two carriers, with like trials of one.", "r²SCAN": {"crystal's_gap": 2.37, "in_the_perfect_crystal": "none found", "window": [1.02, 2.25], "at_the_core": {"+2/0": 1.26, "0/−2": 2.16}, "binding_eV_with_the_Fermi_level_at_the_window's_ends": [2.5, 2.2]}, "HSE06": {"crystal's_gap": 3.21, "in_the_perfect_crystal": "none found", "window": [1.36, 3.07], "at_the_core": {"+2/0": 1.84, "0/−2": 2.78}, "binding_eV_with_the_Fermi_level_at_the_window's_ends": [3.07, 2.69]}}, "by_place": {"about": "r²SCAN's binding at each unlike place that it relaxed, with the charge 0 there and in the perfect crystal.", "columns": ["x from the core's middle (Å)", "y", "the clean site's volume (% over the crystal's)", "nearest atoms", "binding (eV)"], "rows": [[-0.4, 3.3, 0.9, "3 N at 1.46–1.55 Å", 2.02], [-1.5, -0.3, 7.6, "2 N at 1.43–1.48 Å", 1.96], [2.4, 0.5, -2.9, "3 N at 1.43–1.59 Å", 1.81], [-2.1, 2.0, -1.7, "3 N at 1.38–1.52 Å", 1.65], [0.3, -1.0, 9.0, "3 N at 1.55–1.78 Å", 1.39], [0.7, -1.4, 9.0, "3 N at 1.42–1.51 Å", 0.9], [2.0, -3.4, -3.5, "4 N at 1.60–1.69 Å", 0.65], [1.7, 1.1, -2.9, "3 N at 1.43–1.47 Å", 0.24], [-10.8, -8.9, 0.0, "4 N at 1.65–1.68 Å", 0.01, "between the dislocations"]]}, "structures_in_r²SCAN": {"about": "Of the main states. Atoms are given in Å from the guest, with z along the line, and at the core y normal to {1-100}. The crystal's nearest neighbours are 1.95 Å apart. A Löwdin charge depends on its basis, and suits only a comparison of the two places.", "clean_core": {"period_ang": 5.18, "in_5.18_ang_of_line": {"rings_of_3_4_5_or_7_atoms": {"4": 2, "7": 12}, "atoms_without_their_four_usual_neighbours": {"Ga bonded to 1 Ga and 3 N": 2, "N bonded to 3 Ga and 1 N": 2}}, "shortest_and_longest_bonds_ang": {"Ga–N": [1.88, 2.18], "Ga–Ga": [2.25, 2.25], "N–N": [1.48, 1.48]}, "least_and_greatest_bond_angle_deg": [73, 135]}, "at_the_core": {"ang_from_the_core's_middle": 1.3, "clean_site's_Voronoi_volume_percent_over_the_crystal's": 9.0, "clean_site's_neighbours": {"Ga": 1, "N": 3}, "electron's_potential_energy_at_the_clean_site_over_the_far_atoms'_eV": 0.29, "nearest_atoms": "3 N at 1.42–1.60 Å", "ang_off_its_site": 0.71, "host_atoms_that_moved_over_0.3_bonds": 2, "Lowdin_charge_e": 0.28, "moment_added_to_the_cell_muB": 0.0, "charge_correction_eV": 0.21, "atoms": ["B 0.00 0.00 0.00", "N -0.05 -1.41 -0.11", "N 0.81 0.83 0.86", "N -0.44 0.62 -1.41", "Ga 1.39 1.51 -0.88", "Ga -0.25 -1.28 -2.13", "Ga -1.62 1.63 1.34", "N -1.69 1.37 -1.76", "Ga 1.44 -2.27 0.86", "Ga -1.78 -2.20 0.14", "Ga 2.75 0.48 1.52", "N 3.03 -1.24 0.54", "N -1.59 -2.11 2.11", "Ga -0.12 -1.14 3.19", "N 2.94 0.66 -1.66", "N -3.22 0.60 1.15", "Ga -3.32 0.60 -0.80"]}, "in_the_perfect_crystal": {"nearest_atoms": "4 N at 1.66–1.68 Å", "ang_off_its_site": 0.01, "host_atoms_that_moved_over_0.3_bonds": 0, "Lowdin_charge_e": 0.41, "moment_added_to_the_cell_muB": 0.0, "relaxation_volume_from_the_cell's_pressure_ang3": -13.2, "atoms": ["B 0.00 0.00 0.00", "N -1.36 -0.78 -0.55", "N 0.00 1.57 -0.55", "N 1.36 -0.78 -0.55", "N 0.00 0.00 1.68", "Ga 1.56 -0.90 2.52", "Ga -1.56 -0.90 2.52", "Ga 0.00 1.80 2.52", "Ga -1.54 -2.69 0.01", "Ga 3.10 0.02 0.01", "Ga -3.10 0.02 0.01", "Ga 1.54 -2.69 0.01", "Ga 1.56 2.68 0.01", "Ga -1.56 2.68 0.01", "Ga 0.00 1.78 -2.54", "Ga -1.54 -0.89 -2.54", "Ga 1.54 -0.89 -2.54", "N 0.00 0.00 -3.27"]}}, "notes_on_the_results": {"doubts": ["Atoms over two bonds from the defect moved by up to 0.7 Å, so the core has shifted or been rebuilt, and the value holds for one defect in each 10 Å of line."]}, "run_times": ["r²SCAN relaxation of the host alone in the dipole's cell, with a search for lower electronic states, in our DFT code (672 atoms): 733 s on 32 vCPUs (AMD EPYC).", "a search of a defect's sites and shapes, with the learned potential PET-MAD, 2 runs (672 atoms): 233 to 319 s each on 16 vCPUs (AMD EPYC).", "r²SCAN relaxation of the defect in the dipole's cell, with a search for lower electronic states, in our DFT code, 26 runs (672 atoms): 39 to 370 s each on one H100.", "relaxations with a learned potential, and not DFT, 8 runs (672 atoms): 6 to 18 s each on one shared H100.", "r²SCAN relaxation of the host after the guest has left, in the dipole's cell, with a search for lower electronic states, in our DFT code, 3 runs (672 atoms): 49 to 77 s each on one H100.", "HSE06 single point of the defect in the dipole's cell, with a search for lower electronic states, in our DFT code, 3 runs (672 atoms): 87 to 94 s each on one H100.", "HSE06 single point of the host alone in the dipole's cell, with a search for lower electronic states, in our DFT code (672 atoms): 83 s on one H200.", "r²SCAN relaxation of carriers that the clean core traps, in the dipole's cell, with a search for lower electronic states, in our DFT code, 8 runs (672 atoms): 875 to 9,835 s each on 32 vCPUs (AMD EPYC, AMD EPYC 9755, Intel Xeon).", "HSE06 single point of carriers that the clean core traps, in the dipole's cell, with a search for lower electronic states, in our DFT code (672 atoms): 83 s on one H200.", "HSE06 single point of carriers that the clean core traps, in the dipole's cell, with a search for lower electronic states, in our DFT code, which lacked memory, which ended unfinished, 2 runs: 1,740 to 2,451 s each on 60 vCPUs (AMD EPYC).", "HSE06 single point of carriers that the clean core traps, in the dipole's cell, with a search for lower electronic states, in our DFT code, 2 runs (672 atoms): 4,085 to 4,305 s each on 32 vCPUs (Intel Xeon).", "dielectric-dependent r²SCAN hybrid single point of the defect in the dipole's cell, with a search for lower electronic states, in our DFT code (672 atoms): 113 s on one H100.", "dielectric-dependent r²SCAN hybrid single point of the host alone in the dipole's cell, with a search for lower electronic states, in our DFT code (672 atoms): 111 s on one H100.", "r²SCAN relaxation of the host alone in the perfect supercell, with a search for lower electronic states, in our DFT code (672 atoms): 531 s on 32 vCPUs (AMD EPYC).", "r²SCAN relaxation of the defect in the perfect supercell, with a search for lower electronic states, in our DFT code, 5 runs (672 atoms): 36 to 70 s each on one H100.", "HSE06 single point of the defect in the perfect supercell, with a search for lower electronic states, in our DFT code (672 atoms): 83 s on one H100.", "HSE06 single point of the host alone in the perfect supercell, with a search for lower electronic states, in our DFT code (672 atoms): 81 s on one H100.", "dielectric-dependent r²SCAN hybrid single point of the defect in the perfect supercell, with a search for lower electronic states, in our DFT code (672 atoms): 114 s on one H100.", "dielectric-dependent r²SCAN hybrid single point of the host alone in the perfect supercell, with a search for lower electronic states, in our DFT code (672 atoms): 99 s on one H200."]}